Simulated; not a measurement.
{"formula": "Mg3HfZr", "space_group": "P6_3mc", "property": "Bader charges", "method": {"name": "r²SCAN, with Bader's analysis of the density", "program": "our DFT code", "known_error": "In our tests on over 100 crystals, our DFT code's and VASP's mean charges of an element differed by 0.01 e in the median, and by about 0.3 e at most, in perchlorates, where our DFT code's match a calculation with all the electrons."}, "notes": ["Sites are numbered by element in the order of the structure's list, and are given only where an element's atoms differ by 0.05 e or more.", "A Bader charge is not an oxidation state: in a salt it's usually smaller, and in an alloy it also counts how the atoms share the space.", "Our own script averages the atoms' charges, and gives any maximum of the density on a bond between two like atoms of a non-metal or metalloid to those atoms.", "Electrons between the atoms, as in an electride, count as an atom's unless the density has a maximum there.", "The values leave out spin–orbit coupling."], "values": {"mean_charges_e": {"Mg": 0.97, "Hf": -1.41, "Zr": -1.49}, "charges_of_unlike_sites_e": {"Mg1": 0.85, "Mg2": 0.91, "Mg3": 1.14}, "mean_basin_volumes_Å3": {"Mg": 11.9, "Hf": 36.6, "Zr": 38.3}}, "structure": {"cell": {"a": 3.072, "c": 27.074}, "sites": [["Mg", "2a", 0, 0, 0], ["Mg", "2b", "1/3", "2/3", 0.0987], ["Mg", "2b", "1/3", "2/3", 0.8012], ["Hf", "2b", "1/3", "2/3", 0.4011], ["Zr", "2a", 0, 0, 0.1991]], "relaxed_in": "r²SCAN", "starting_structure": "a calculated one from the Alexandria database"}, "ground_state": {"method": "r²SCAN", "program": "our DFT code", "energy_above_hull_meV_per_atom": 107, "magnetic_order": "none"}, "run_times": {"this_property": ["Our DFT code, r²SCAN single point with Bader charges (10 atoms, 512 k-points): 73 s on 4 vCPUs (Intel Xeon)."]}}